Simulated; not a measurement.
{"formula": "Cs2AgBiBr6", "space_group": "Fm-3m", "property": "the electronic and static permittivities, Born charges and optical vibrations at Γ", "method": {"name": "the dielectric response, starting from the crystal as relaxed in HSE06", "program": "our DFT code", "run_in": "HSE06", "as_run": ["Our DFT code calculated the response to a field and the vibrations at Γ by perturbation theory in HSE06, for the relaxed crystal. The force constants come from a coarser k-mesh than usual, and are corrected by the change that r²SCAN shows between the two."], "by_quantity": ["birefringence: HSE06, of the electrons alone, at long wavelengths; in size", "refractive index: HSE06, of the electrons alone, at long wavelengths"], "in_general": "Perturbation theory gives the electronic permittivity and, except in most magnets, the Born charges. Where it can't take the ground state's functional, another stands in. Harmonic vibrations give the ions' part. Against measurements, r²SCAN's electronic permittivity was typically 5% off (HSE06's 2%), at worst 31% high or 66% low, and the top frequency 3%. Across 120 crystals, r²SCAN's static permittivity was typically 4% off below 20, and 21% above. Our DFT code gives the electrons' response and force constants. A repeat uses VASP. Our own scripts take slopes where runs give only forces or Berry phases, impose symmetry and sum rules, find the modes, and apply Gonze and Lee's formulas."}, "notes": ["Our DFT code calculated the response to a field and the vibrations at Γ by perturbation theory in HSE06, for the relaxed crystal. The force constants come from a coarser k-mesh than usual, and are corrected by the change that r²SCAN shows between the two."], "caution": "Some of these results are doubtful; see the notes after them.", "structure": {"cell": {"a": 11.413}, "sites": [["Cs", "8c", 0.25, 0.25, 0.25], ["Ag", "4a", 0, 0, 0], ["Bi", "4b", 0.5, 0.5, 0.5], ["Br", "24e", 0.2501, 0, 0]], "relaxed_in": "HSE06", "starting_structure": "a calculated one from the Materials Project"}, "values": {"electronic_permittivity": 4.12, "static_permittivity": 16.1, "refractive_index": 2.03, "birefringence": 0, "lowest_optical_vibration_at_Γ_in_cm⁻¹": -16, "highest_vibration_at_Γ_without_the_longitudinal_shift_in_cm⁻¹": 171, "highest_vibration_at_Γ_with_the_longitudinal_shift_in_cm⁻¹": 171}, "notes_on_the_results": {"notes": ["Electronic permittivity ε∞, with the ions held: 4.12. Well below the gap and above the vibrations, the mean gives a refractive index of 2.030.", "Born charges in e, as means over directions: Cs +1.34, Ag +1.94, Bi +4.72, Br −1.56 (principal values −3.18, −0.74 and −0.74).", "Static permittivity, with the ions free and the cell held: 16.1. Of the 11.9 that the ions add to the mean, 4.79 comes from the vibration at 30 cm⁻¹ (kinetic energy 75% Cs and 14% Br), 4.26 from that at 49 cm⁻¹ (50% Br and 42% Ag) and 2.54 from that at 129 cm⁻¹ (58% Br and 41% Bi). No mean frequency of the polar vibrations is given, since the lowest vibration came out imaginary.", "Optical vibrations at Γ, without the longitudinal shift, in cm⁻¹: 16i (×3), 30* (×3), 31 (×3), 40 (×3), 49* (×3), 66 (×3), 86* (×3), 128 (×2), 129* (×3), 171. Those marked * are infrared-active. The lowest one's kinetic energy is 100% Br, and the highest one's 100% Br. With the field that a long polar wave brings, the polar vibrations reach 170 cm⁻¹ at most, so the highest frequency is still the 171 of one that isn't polar.", "The lowest frequency is too near zero to tell whether the crystal would distort, since for such a vibration a real one under 20 cm⁻¹ can't be told from an imaginary one."], "on_the_method": {"caveats": ["No mean frequency of the polar vibrations is given, since the lowest vibration came out imaginary.", "The lowest frequency is too near zero to tell whether the crystal would distort, since for such a vibration a real one under 20 cm⁻¹ can't be told from an imaginary one."]}}, "run_times": {"this_calculation": ["Our DFT code, HSE06 DFPT Γ-point phonons with their ground state (10 atoms, 3×3×3 k-mesh): 5.4 min on 32 vCPUs (AMD EPYC).", "Our DFT code, r²SCAN DFPT Γ-point phonons with their ground state, 2 runs (10 atoms): 48 s (3×3×3 k-mesh) and 3.6 min (4×4×4 k-mesh) on 16 vCPUs (Intel Xeon).", "Our DFT code, HSE06 single point (10 atoms, 16 k-points): 13 s on 16 vCPUs (AMD EPYC).", "Our DFT code, HSE06 DFPT permittivity and Born charges with their ground state (10 atoms, 16 k-points, 16-point k-mesh for the field's response in a reduced basis, 2×2×2 k-mesh for the exact exchange in that response): 6.8 min on 32 vCPUs (AMD EPYC).", "Together these used 7.7 vCPU-hours."]}}